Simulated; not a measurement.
{"formula": "Sr2IrZn6", "space_group": "P-3m1", "property": "plasma frequency and Fermi velocity", "method": {"name": "r²SCAN", "program": "The DFT code and BoltzTraP2 26.3.1", "known_error": "In our tests on 28 metals, its plasma frequencies missed the measured ones by 13% in the median and were mostly too high, most of all in the magnets Fe and FeSn, at 1.7 and 2.6 times the measured."}, "notes": ["BoltzTraP2 interpolated the bands from 382 irreducible k-points. The sums over the Fermi surface are at 300 K, without spin–orbit coupling. The plasma frequency is Drude's, unscreened. All electrons are taken to have one mean free path λ, which isn't calculated. Correlations that make electrons heavier are left out."], "structure": {"cell": {"a": 5.83, "c": 5.952}, "sites": [["Sr", "2d", "1/3", "2/3", 0.1465], ["Ir", "1a", 0, 0, 0], ["Zn", "6i", 0.1687, 0.8313, 0.6679]], "relaxed_in": "r²SCAN", "starting_structure": "a calculated one from the Alexandria database"}, "values": {"plasma_frequency_eV": 4.22, "rms_fermi_velocity_1e5_m_per_s": 5.76, "resistivity_times_mean_free_path_1e-16_ohm_m2": 16.7, "lowest_plasma_frequency_eV": 4.13, "highest_plasma_frequency_eV": 4.41, "resistivity_times_mean_free_path_along_best_axis_1e-16_ohm_m2": 15.8, "resistivity_times_mean_free_path_along_worst_axis_1e-16_ohm_m2": 17.2}, "ground_state": {"method": "r²SCAN", "program": "dft", "energy_above_hull_meV_per_atom": 71, "magnetic_order": "none"}, "notes_on_the_results": {"notes": ["The plasma frequency is 4.13 eV in the ab plane and 4.41 along c, with a root mean square of 4.22. On their own k-mesh, these sums have 0.40 states per eV and atom at the Fermi level.", "The resistivity times λ is 17.2 × 10⁻¹⁶ Ω m² in the ab plane and 15.8 along c, with a harmonic mean of 16.7."]}, "run_times": {"this_property": ["r²SCAN single point with band energies (9 atoms, 336 k-points, bands at 62 k-points): 11 s on 4 vCPUs (AMD EPYC).", "r²SCAN single point with band energies, 4 runs (9 atoms, 336 k-points): from 10 s (bands at 320 k-points) to 15 s (bands at 382 k-points) on 16 vCPUs, summing to 48 s.", "BoltzTraP2, band interpolation and Boltzmann transport, 3 runs (9 atoms, 5 bands): from 5 s (146 irreducible k-points) to 6 s (62 irreducible k-points) on 4 vCPUs (AMD EPYC), summing to 16 s.", "Together these used 15 vCPU-minutes."]}}